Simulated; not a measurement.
{"formula": "Rb3LiPu2O6", "space_group": "C2/m", "property": "Bader charges", "method": {"name": "r²SCAN+U (U = 1 eV on Pu), with Bader's analysis of the density", "program": "our DFT code", "known_error": "In our tests on over 100 crystals, our DFT code's and VASP's mean charges of an element differed by 0.01 e in the median, and by about 0.3 e at most, in perchlorates, where our DFT code's match a calculation with all the electrons."}, "notes": ["Sites are numbered by element in the order of the structure's list, and are given only where an element's atoms differ by 0.05 e or more.", "A Bader charge is not an oxidation state: in a salt it's usually smaller, and in an alloy it also counts how the atoms share the space.", "Our own script averages the atoms' charges, and gives any maximum of the density on a bond between two like atoms of a non-metal or metalloid to those atoms.", "The values leave out spin–orbit coupling.", "The remaining notes are on the crystal's structure and ground state.", "An order of f orbitals can distort a crystal far more here than it really does.", "r²SCAN+U can choose the wrong magnetic order, or give one to a crystal that really has none."], "caution": "The crystal's structure or ground state is in some doubt; see the notes after the results.", "structure": {"cell": {"a": 13.106, "b": 10.423, "c": 6.211, "beta": 99.61}, "sites": [["Rb", "2a", 0, 0, 0], ["Rb", "2d", 0, 0.5, 0.5], ["Rb", "4g", 0, 0.3489, 0], ["Rb", "4h", 0, 0.1601, 0.5], ["Li", "4i", 0.2627, 0, 0.6557], ["Pu", "8j", 0.2493, 0.1698, 0.2454], ["O", "4i", 0.1615, 0, 0.3627], ["O", "4i", 0.3386, 0, 0.1604], ["O", "8j", 0.1545, 0.1921, 0.909], ["O", "8j", 0.1641, 0.3275, 0.4029]], "relaxed_in": "r²SCAN+U (U = 1 eV on Pu)", "starting_structure": "a calculated one from the Alexandria database"}, "values": {"mean_charges_e": {"Rb": 0.82, "Li": 0.91, "Pu": 2.36, "O": -1.35}, "charges_of_unlike_sites_e": {"O1": -1.37, "O2": -1.31, "O3": -1.33, "O4": -1.37}, "mean_basin_volumes_Å3": {"Rb": 23.4, "Li": 4.0, "Pu": 16.8, "O": 16.9}}, "ground_state": {"method": "r²SCAN+U", "program": "our DFT code", "energy_above_hull_meV_per_atom": 40, "magnetic_order": "ferromagnetic", "kind_of_order_is_decided_in_this_method": false}, "notes_on_the_results": {"notes": ["The remaining notes are on the crystal's structure and ground state.", "The crystal's relaxation began in space group C2/m with 12 atoms in the primitive cell, and didn't keep that symmetry.", "The ground state's moments on plutonium are the spins alone, without the orbital moments that spin–orbit coupling brings. The real moments on plutonium, and their order, may be quite different, or they may vanish.", "The magnetic order is undecided, since an order that lay near or below parallel spins in rougher runs has no final run on this structure."]}, "run_times": {"this_property": ["Our DFT code, r²SCAN+U single point with Bader charges (24 atoms, 128 k-points, spin-polarised): 2.4 min on 16 vCPUs (Intel Xeon)."]}}